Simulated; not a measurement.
{"formula": "BaAu2Zn", "space_group": "Pnma", "property": "Bader charges", "method": {"name": "r²SCAN, with Bader's analysis of the density", "program": "our DFT code", "known_error": "In our tests on over 100 crystals, our DFT code's and VASP's mean charges of an element differed by 0.01 e in the median, and by about 0.3 e at most, in perchlorates, where our DFT code's match a calculation with all the electrons."}, "notes": ["A Bader charge is not an oxidation state: in a salt it's usually smaller, and in an alloy it also counts how the atoms share the space.", "Our own script averages the atoms' charges, and gives any maximum of the density on a bond between two like atoms of a non-metal or metalloid to those atoms.", "Electrons between the atoms, as in an electride, count as an atom's unless the density has a maximum there.", "The values leave out spin–orbit coupling."], "structure": {"cell": {"a": 8.159, "b": 7.271, "c": 6.405}, "sites": [["Ba", "4c", 0.027, 0.25, 0.1412], ["Au", "8d", 0.1687, 0.0576, 0.5801], ["Zn", "4c", 0.361, 0.25, 0.8522]], "relaxed_in": "r²SCAN", "starting_structure": "a calculated one from the Alexandria database"}, "values": {"mean_charges_e": {"Ba": 1.31, "Au": -0.81, "Zn": 0.31}, "mean_basin_volumes_Å3": {"Ba": 25.5, "Au": 26.9, "Zn": 15.6}}, "ground_state": {"method": "r²SCAN", "program": "our DFT code", "energy_above_hull_meV_per_atom": 67, "magnetic_order": "none"}, "run_times": {"this_property": ["Our DFT code, r²SCAN single point with Bader charges (16 atoms, 240 k-points): 14 s on 16 vCPUs (AMD EPYC)."]}}